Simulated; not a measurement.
{"formula": "Rb4P2Se6·4H2O", "space_group": "Pnnm", "property": "orbital make-up of the electronic states", "method": {"name": "r²SCAN, with Löwdin's projections of the states", "program": "our DFT code", "known_error": "In our tests on 61 crystals, our DFT code and VASP agreed within 0.05 eV on a centre and 1 point on a share nine times in ten, but another choice of orbitals often changes a share by 10 to 60% of itself, and typically moves a centre by 0.1 eV, or by 0.3 for an early metal's d and 0.7 for a metal's p."}, "notes": ["Our DFT code projects the states on free atoms' orbitals, made orthogonal by Löwdin's method, and our own script averages over energy, so counts and shares are approximate.", "A shell's centre is the mean energy of the middle 80% of its filled states, over all its element's atoms, and its marks are the means around their 10% and 90% points. Its count includes its share of the bonds, so a formally empty shell has one too.", "What a shell has below the lowest energy that is counted, as in the 2s bands of N, O and F, is left out, so its count can be short.", "Energies are from the valence-band top, and states are counted down to −12 eV, or −17 for Rb 4p. A shell may have gaps between its marks, so its centre is a mean and needn't be a level. Weight in a distant band can pull a mark far out, and the centre too.", "The shares of the highest filled and the lowest empty state are means over any states that are degenerate with them. Those within 0.3 eV can differ, since a flatter band nearby can outweigh that state.", "These states are calculated without spin–orbit coupling, which would split Rb 4p and Se 4p.", "The remaining notes are on the crystal's structure and ground state.", "The gap in r²SCAN is typically 20 to 30% too narrow, by our tests."], "caution": "Some of these results are doubtful; see the notes after them.", "structure": {"cell": {"a": 9.868, "b": 12.453, "c": 7.573}, "sites": [["Rb", "2a", 0, 0, 0], ["Rb", "2b", 0, 0, 0.5], ["Rb", "4g", 0.1111, 0.3318, 0], ["H", "8h", 0.0561, 0.7626, 0.3089], ["H", "8h", 0.1608, 0.8191, 0.1888], ["P", "4g", 0.3846, 0.9919, 0], ["O", "8h", 0.0752, 0.8308, 0.2515], ["Se", "4g", 0.3518, 0.8166, 0], ["Se", "8h", 0.1893, 0.5685, 0.2602]], "relaxed_in": "r²SCAN", "starting_structure": "a calculated one from the Materials Project"}, "values": {"filled_shells": {"Rb 4p": {"electrons_per_atom": 6.0, "centre_eV": -10.85, "lower_mark_eV": -11.0, "upper_mark_eV": -10.6}, "H 1s": {"electrons_per_atom": 0.4, "centre_eV": -8.47, "lower_mark_eV": -9.4, "upper_mark_eV": -4.5}, "P 3p": {"electrons_per_atom": 2.3, "centre_eV": -4.63, "lower_mark_eV": -6.9, "upper_mark_eV": -2.7}, "O 2p": {"electrons_per_atom": 5.0, "centre_eV": -5.66, "lower_mark_eV": -9.1, "upper_mark_eV": -3.5}, "Se 4p": {"electrons_per_atom": 4.6, "centre_eV": -1.76, "lower_mark_eV": -4.9, "upper_mark_eV": -0.5}}, "shares_within_0.3_eV_of_the_valence_band_top_percent": {"Se 4p": 98, "the rest": 1}, "shares_within_0.3_eV_of_the_conduction_band_bottom_percent": {"Se 4p": 52, "P 3p": 5, "the rest": 43}, "shares_of_the_highest_filled_state_percent": {"Se 4p": 99, "the rest": 1}, "shares_of_the_lowest_empty_state_percent": {"Se 4p": 56, "P 3p": 1, "the rest": 42}}, "ground_state": {"method": "r²SCAN", "program": "our DFT code", "energy_above_hull_meV_per_atom": 5, "magnetic_order": "none"}, "notes_on_the_results": {"notes": ["The highest energy at which Rb 4p holds most of the states is −10.49 eV, and the next band begins 0.60 eV above that.", "The rest of the states lies in shells that aren't named, such as most elements' outer s, or in no orbital, as between the atoms. At the conduction-band bottom it is so large that the named shells are a poor description. Most metals' empty p shells aren't projected on, so their neighbours' counts and shares take in part of that weight."]}, "run_times": {"this_property": ["Our DFT code, r²SCAN single point with density of states (48 atoms, 36 k-points, 240-point k-mesh for the density of states): 1.9 min on 16 vCPUs (AMD EPYC)."]}}